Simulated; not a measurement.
{"formula": "Rb2YScTe4", "space_group": "P2/m", "property": "point defect", "of": {"defect": "F on Te's site", "site": ["Te", "2m", 0.2433, 0, 0.6993]}, "method": {"name": "HSE06 supercell at one k-point, with the atoms held where r²SCAN+rVV10 left them after a search in PBEsol, and corrected for its size", "program": "VASP 6.6.1, with our DFT code for the band gap and the permittivities, and pydefect 0.10.1 for the correction"}, "notes": ["Charges from +1 to −1 were calculated, in a supercell of 48 atoms whose images lie 9.8 Å apart. There, at one mean-value k-point, away from Γ, VASP relaxed eleven defect structures with PBEsol, and then, with r²SCAN+rVV10, the best at each charge that the defect held. A relaxation stops, often at its first step in the second functional, once it is predicted to gain under 4 meV more in the first or 8 meV in the second, and that gain is counted. One that runs out of steps may have up to 50 meV left. The size correction (after Kumagai and Oba) uses a static permittivity of 7.7 to 15.2 by axis. Of two sites it is on the one that is lowest at a charge of +1, by 0.13 eV in PBEsol. Its other charges were started only there, and on another site its levels may differ.", "Only the nearest neighbours are listed, so longer bonds may be left out.", "A shallow level's depth isn't the hybrid's own, since the model takes its mass and permittivity from the study in r²SCAN.", "The remaining notes are on the crystal's structure and ground state.", "The gap in r²SCAN+rVV10 is typically 20 to 30% too narrow, by our tests.", "With spin–orbit coupling a gap in r²SCAN+rVV10 is usually too narrow, so it needn't be nearer the real one than the gap without."], "caution": "Some of these results are doubtful; see the notes after them.", "values": {"host_band_gap_eV": 1.76, "stable_charges": [1, 0], "transition_levels": [{"charges": "+1/0", "above_valence_band_eV": 1.7, "below_conduction_band_eV": 0.06, "kind": "shallow donor"}]}, "structure": {"cell": {"a": 7.622, "b": 4.396, "c": 8.789, "beta": 106.77}, "sites": [["Rb", "1a", 0, 0, 0], ["Rb", "1e", 0.5, 0.5, 0], ["Y", "1f", 0, 0.5, 0.5], ["Sc", "1g", 0.5, 0, 0.5], ["Te", "2m", 0.2433, 0, 0.6993], ["Te", "2n", 0.2786, 0.5, 0.306]], "relaxed_in": "r²SCAN+rVV10", "starting_structure": "a calculated one from the Alexandria database"}, "ground_state": {"method": "r²SCAN+rVV10", "program": "our DFT code", "energy_above_hull_meV_per_atom": 8, "magnetic_order": "none"}, "notes_on_the_results": {"notes": ["VASP then ran HSE06 on two of the defect's structures and on the perfect cell, with the atoms held. Those are the states that were stable in r²SCAN or might become so, and the hybrid hasn't tested any other charge. The valence-band top is the perfect cell's highest level, moved by r²SCAN's step from its k-point to the true top, and the gap of 1.8 eV is HSE06's by our DFT code. These values leave out spin–orbit coupling, which narrows the ground state's gap by 0.29 eV.", "As the Fermi level rises through the gap, the defect's charge goes from +1 to 0. (+1/0) is shallow: no deeper state of its electron was found, and a hydrogen-like model with a calculated band mass of 0.62 free-electron masses binds it by roughly 0.059 eV. No negative state was found to be stable in the gap.", "Counting from the valence-band top, the study from r²SCAN+rVV10's energies, in the same gap, has (+1/0) shallow, about 0.059 eV from the conduction-band bottom by a hydrogen-like model.", "At a charge of +1, it has 2 Y at 2.27 Å and 1 Rb at 3.48 Å, where Te had 1 Sc at 2.98 Å, 2 Y at 3.08 Å and 3 Rb at 3.56 to 3.64 Å (of which 2 Rb are now 4.45 Å away and 1 Sc is now 3.90 Å away), and lies 1.1 Å off the site.", "In HSE06 some of the charge is in a band at a charge of 0, so that state is left out.", "At a charge of −1 the extra electrons spread widely from each of the search's usual starting structures that settled in PBEsol, whose conduction band lies too low. So four distorted starting structures were relaxed again at a k-point where that band lies 0.18 eV higher. None gave a settled structure with those electrons localised in the gap. A DX centre isn't ruled out.", "These further numbers aren't settled. A state at a charge of 0 isn't counted, since some of the charge is in a band. If it is counted, then by HSE06's own states, at +1 and 0, (+1/0) lies 0.01 eV inside the conduction band. The energy of so spread an electron depends on the cell. At its one k-point, the perfect crystal's lowest empty level lies 0.24 eV above the conduction-band bottom, and the electron gains up to 0.08 eV by exchange with itself."], "on_the_method": {"known_error": "Twenty donors' levels were 0.13 eV from measured ones on average, but the eight deeper than 0.1 eV were 0.3 off and the worst 1.2."}}, "run_times": {"this_property": ["Our DFT code, r²SCAN single point, 2 runs (8 atoms): 12 s (36 k-points) and 16 s (140 k-points) on 4 vCPUs (Intel Xeon).", "Our DFT code, r²SCAN single point with band energies (8 atoms, 36 k-points, bands at 96 k-points): 5 s on 16 vCPUs (AMD EPYC).", "Our DFT code, r²SCAN single point with band energies, 2 runs (8 atoms): 12 s (36 k-points, bands at 21 k-points) and 15 s (72 k-points, bands at 4 k-points) on 4 vCPUs (Intel Xeon).", "Our DFT code, HSE06 single point with band energies (8 atoms, 48 k-points, bands at 2 k-points): 2.4 min on 16 vCPUs (Intel Xeon).", "Our DFT code, r²SCAN DFPT Γ-point phonons, permittivity and Born charges with their ground state (8 atoms, 80 k-points, further k-points of its own for the field's response): 43 s on 16 vCPUs (AMD EPYC).", "pydefect, finite-size charge corrections, 12 runs: 2 to 5 s each on 4 vCPUs (AMD EPYC), summing to 45 s.", "Its runs, timed or not, include those on the perfect crystal, and the semilocal search for the defect's structures."]}}